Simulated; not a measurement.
{"formula": "YNiBC", "space_group": "P4/nmm", "property": "optical response and colour of a metal", "method": {"name": "r²SCAN", "program": "dft", "known_error": "In our tests on 21 metals, its reflectance near 633 nm missed the measured one by 4 percentage points in the median, but by 19 to 28 in copper, TiN and AuAl₂, and in an earlier test by 38 in VN."}, "notes": ["The spectrum is that of independent particles, without local fields or spin–orbit coupling. The free electrons' damping isn't calculated, but taken as 0.1 eV. The transitions between bands are smeared by 0.1 eV, and their lifetimes, which would smooth peaks and dips, are left out.", "A reflectance is a flat surface's at normal incidence, and the colour is that of its mirror reflection in daylight. They and ε are means over polarisations. The film is free-standing and has that mean ε, and the sunlight is AM1.5G. The sphere is far smaller than the wavelength, and a value for a range is a mean over photon energy.", "The lowest plasmon is taken as the first energy at which ε₁ rises through zero with an ε₂ under 2, or under 5 if that zero is sharp. The strongest peak of energy loss can lie far higher."], "values": {"unscreened_plasma_energy_of_free_electrons_eV": 3.36, "least_unscreened_plasma_energy_over_polarisations_eV": 3.17, "polarisation_of_plasmon_and_onset": "along c", "lowest_plasmon_eV": 6.1, "interband_onset_eV": 0.45, "reflectance_percent": {"450 nm": 46, "550 nm": 48, "633 nm": 49, "650 nm": 50}, "permittivity_at_633_nm": {"ε1": 1.1, "ε2": 19}, "interband_ε2": {"0.5 eV": 7.5, "0.75 eV": 18, "1 eV": 20, "1.25 eV": 23, "1.5 eV": 21, "2 eV": 18, "3 eV": 10, "5 eV": 5.5}, "colour_CIELAB": {"L*": 75, "a*": -1, "b*": 2, "C*": 2}, "sunlight_absorbed_by_an_opaque_piece_percent": 51, "daylight_through_a_10_nm_film_percent": 27, "width_of_hyperbolic_range_eV": 0.0, "absorption_of_a_small_sphere_in_water_um2_per_um3": {"400 to 700 nm": 17, "700 to 1350 nm": 5.8}, "mean_interband_ε2_from_800_to_2500_nm": 19}, "structure": {"origin_choice": 2, "cell": {"a": 3.574, "c": 7.537}, "sites": [["Y", "2c", 0.25, 0.25, 0.3343], ["Ni", "2a", 0.75, 0.25, 0], ["B", "2c", 0.25, 0.25, 0.8562], ["C", "2c", 0.25, 0.25, 0.6582]], "relaxed_in": "r²SCAN", "starting_structure": "a calculated one from the Materials Project"}, "ground_state": {"method": "r²SCAN", "program": "dft", "energy_above_hull_meV_per_atom": 0, "magnetic_order": "none"}, "notes_on_the_results": {"notes": ["The free electrons' plasma energy is 3.36 eV (3.5 across c and 3.2 along c). The plasmon is given for light polarised along c, since no other principal axis has a lower one. That polarisation's ε₁ first rises through zero at 0.50 eV, but with an ε₂ of 9.5 that is too damped to count as a plasmon. The lowest zero that is sharp, or has little loss, is the plasmon at 6.10 eV. By axis, the lowest plasmons are: none under 8 eV (a zero at 0.64 eV is too damped) across c and 6.10 eV (a zero at 0.50 eV is too damped) along c.", "Up to 8 eV, the mean ε₂ of the transitions between bands has local peaks of 23 at 1.3 eV and 6.1 at 6.9 eV. For light polarised along c, the ε₂ of the transitions between bands first reaches 1 at 0.45 eV. A clear window, in which it stays under 1 just above the plasmon, is looked for only where the plasmon lies under 5 eV.", "At 633 nm, by axis, ε is 4.4 + 13i across c and −5.5 + 32i along c. Depending on the polarisation, it reflects 42% across c and 64% along c, a contrast of 22 points.", "The absorption of a small sphere of it in water has no strong, clear peak between 0.5 and 5 eV, but rises to 52 μm² per μm³ by 5 eV. The sphere's plasmon needs ε₁ near −3.5 and a small ε₂.", "From 1.84 eV to 3.82 eV, ε₁ is negative for one polarisation and positive for another, and that is the widest of several such stretches. But to count as hyperbolic it has to be larger in size than ε₂ in both, and no such range is 0.05 eV wide. Within that stretch it comes nearest at 2.37 eV, where ε is 4.3 + 14i across c and −6.2 + 20i along c."]}, "run_times": {"this_property": ["r²SCAN single point with independent-particle optics (8 atoms, 576 k-points, 52 empty bands): 3.5 min on 4 vCPUs (AMD EPYC)."]}}